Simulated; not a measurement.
{"formula": "Cs2UO4", "space_group": "I4/mmm", "property": "barrier to an ion's migration", "of": {"ion": "Cs", "charge": 1, "mechanism": "vacancy", "path": "the easiest"}, "method": {"name": "HSE06 in a supercell, on paths from nudged elastic bands in the learned potential PET-OMat", "program": "The DFT code, with UPET 0.3.1 and ASE 3.30 for the paths", "known_error": "In our tests on 21 barriers of charged defects in insulators, nearly all of them vacancies, HSE06 missed the measured one by 0.16 eV on average and was too low in 17, where r²SCAN missed by 0.13 eV."}, "notes": ["The barrier is the least energy, above the lowest form of one isolated vacancy, at which the hops that were found join into an endless path. The energy to make the vacancy, its binding to other defects, and zero-point motion are left out.", "The supercell has 63 atoms and repeats every 12.0 Å, with the crystal's lattice held. The vacancy is made by removing Cs⁺, against a uniform background charge, so no polaron goes with it. The lattice is r²SCAN's, and HSE06's own could give another barrier. The potential has no notion of charge, so its own energies may be those of another charge.", "The potential's own figures and the size corrections come from structures that the learned potential PET-OMat relaxed and DFT didn't. The potential was trained on PBE, and has no notion of charge.", "Each energy has its own size correction, for the strain between the defect and its periodic copies, which the potential finds in a cell of 252 atoms.", "HSE06 samples the supercell's whole zone with one special k-point.", "The search follows a limited number of forms and hops, and can miss a lower path.", "Fixed settings of the search for hops, unless a run says otherwise: BFGS relaxes the defect's forms to 0.015 eV/Å or for 150 steps, whichever comes first. Each hop is first relaxed halfway along, in up to 5 of the roomiest ways past the atoms in between. Only hops that may bear on a barrier, and a few more, get a band, by one of those ways. Another way gets one only if its middle lies below that band's top, so a lower way can be missed. A band starts with 5 to 9 images between its ends, and has springs of 1 eV/Å² and the improved tangent. FIRE moves it to 0.3 eV/Å or for 25 steps, and then, with its top image climbing and looser limits for the others, to 0.04 eV/Å or for 80 steps. A band that passes a resting place is split there. A top image that hasn't settled is then moved on its own, by BFGS. A hop is given up if its ends relax to other places, if over 0.12 eV/Å is left on its top image, or if an atom jumps over 2.2 Å between images. In a larger cell BFGS relaxes each form and saddle to 0.01 eV/Å or for 110 steps, with a saddle kept from moving along its unstable mode, or along its band if none is found. It counts as lost there if its fastest atom's distance to one of its 4 nearest neighbours changes by over 0.3 Å. Any band still running 120 minutes into the search is stopped, and so is any relaxation at 180 minutes.", "Fixed settings of the denser bands in PET-OMat: up to 12 hops that still have no saddle, and may decide the easiest path or the barrier that was asked for, get such bands from two starts, and keep the lower. Those have 7 to 35 images between their ends, whatever number the run has set, and springs of 5 eV/Å². FIRE moves them whole for up to 250 steps, and only then do their top images climb, by BFGS. They are given up 220 minutes into the search, and in this potential the search's other two limits on time are 180 minutes longer than usual.", "Fixed settings of DFT's correction of a hop: it takes up to 10 quasi-Newton steps, which start from the potential's force constants and move no atom over 0.2 Å. They end once the next is predicted to change the energy by under 0.02 eV, or 0.06 after the last that is allowed, and that change is added. A saddle whose first forces reach 0.15 eV/Å (rms) is also tested by a step off it, if any step is left. HSE06 takes its own such steps after the semilocal functional's, from that one's geometry and force constants wherever it has settled the cell.", "The values leave out spin–orbit coupling.", "The remaining notes are on the crystal's structure and ground state.", "Where empty 5f levels set the gap, that in r²SCAN can be far narrower than a hybrid functional's, and we haven't tested it against measurement.", "With spin–orbit coupling a gap in r²SCAN is usually too narrow, so it needn't be nearer the real one than the gap without."], "caution": "Some of these results are doubtful; see the notes after them.", "values": {"barrier_eV": 0.92, "path_crosses_the_crystal": "in the ab plane", "hops_calculated_in_DFT": [{"between": "two Cs sites", "length_Å": 4.21, "saddle_above_the_lowest_form_eV": 0.92}], "neighbours_of_the_moving_ion": {"at_the_limiting_saddle": "2 O at 2.67 Å and 4 Cs at 3.86 Å", "nearest_other_atom_there": "O at 3.87 Å", "nearest_O_there_had_they_not_moved": "2.40 Å", "nearest_O_when_it_is_on_its_lattice_site": "9 at 3.14 to 3.23 Å"}, "size_correction_in_the_barrier_eV": -0.08, "by_the_learned_potential_alone": {"barrier_eV": 0.9, "energies_along_the_limiting_hop_without_size_correction_eV": [0.0, 0.16, 0.49, 0.83, 0.98, 0.86, 0.53, 0.19, 0.01], "limiting_hop_bows_by_Å": 0.0}}, "structure": {"cell": {"a": 4.404, "c": 14.974}, "sites": [["Cs", "4e", 0, 0, 0.3445], ["U", "2a", 0, 0, 0], ["O", "4c", 0, 0.5, 0], ["O", "4e", 0, 0, 0.1284]], "relaxed_in": "r²SCAN", "starting_structure": "a calculated one from the Materials Project"}, "ground_state": {"method": "r²SCAN", "program": "dft", "energy_above_hull_meV_per_atom": 0, "magnetic_order": "none"}, "notes_on_the_results": {"notes": ["For comparison, r²SCAN by the DFT code puts the limiting saddle 0.96 eV above the same form of the vacancy, with the same correction for the cell's size, where HSE06 has 0.92. r²SCAN's forces were already small for the vacancy and the saddle, which it left as the potential had relaxed them.", "On the vacancy as the potential had relaxed it, HSE06 found forces of 0.38 eV/Å (rms), and took 1 step, which moved atoms by up to 0.05 Å. On the saddle as the potential had relaxed it, HSE06 found forces of 0.37 eV/Å (rms), and took 1 step, which moved atoms by up to 0.06 Å.", "Of 4 candidate hops, the potential has a finished band for 3. The search dropped 1 of the 4 beforehand, for lying over about 5 eV halfway or for sliding to another resting place. With no correction for the cell's size, it has the limiting hop's top at 0.98 eV. The lowest hops that this calculation left to the potential are one of 4.40 Å along a, with its top at 1.20 eV; one of 4.66 Å along c, at 3.43 eV.", "HSE06's barrier was sought only for the easiest path. In the semilocal functional, the easiest path takes 0.96 eV, and joining hops into one network in all three directions takes 3.56 eV, by a calculation that rests partly on structures which only the potential relaxed.", "To the potential this lattice is squeezed, with a mean pressure of 1.1 GPa, which can shift its own values.", "In the supercell the potential has 0.98 eV for the saddle that limits its own easiest path, and on the same structures, with no atom moved, a second potential, MACE-MPA-0, has 0.93 eV."]}, "run_times": {"this_property": ["HSE06 single point, 6 runs: from 22 s (7 atoms, 75 k-points) to 5.7 min (62 atoms, 1 k-point, charged cell) on 16 vCPUs (AMD EPYC), summing to 20 min.", "The learned potential PET-OMat, relaxations and nudged elastic bands for a vacancy's hops, then single points of the smaller cell in MACE-MPA-0 (62 atoms, at least 3 paths, minima and saddles relaxed again with 251 atoms): 3.6 min on 16 vCPUs (AMD EPYC).", "The learned potential PET-OMat, finite-difference Hessian to precondition DFT's steps, 2 runs (62 atoms): 39 s each on 4 vCPUs (AMD EPYC).", "r²SCAN single point, 2 runs (62 atoms, 1 k-point, charged cell): 23 to 37 s each on 4 vCPUs (AMD EPYC).", "Together these used 6.5 vCPU-hours."]}}